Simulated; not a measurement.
{"series": "Crystals in Fm-3m with 2 Ni, 1 Zr and 1 X in the primitive cell: Hall coefficients", "what_changes": "the element X, and at times its site or the structure's type", "about": "These values are gathered from the members' own records, and the series may have further members that aren't given here. A pair of members is compared in the methods that have both. The methods disagree on it if two put it in opposite orders, each by more than any stated margin, and it's otherwise too close to tell if one is within that margin. Signs are counted likewise. A percentage is null where the mean size is within the margin. Agreement between methods doesn't show that they're right.", "quantities": [{"quantity": "the mean weak-field Hall coefficient at 295 K, for equal mean free paths, in 1e-10 m³/C", "methods_and_checks": ["Plane-wave PAW DFT, on perfect crystals at zero pressure, some of which may really be disordered, or stable only at another pressure or temperature. The main method is r²SCAN. Every method takes the main one's 0 K lattice. The transport is semiclassical, and the scattering isn't calculated: all states are assumed to have equal paths. The mean is a third of the Hall tensor's trace, and is negative for electrons. Our Hall coefficients missed their lab check, which was fixed beforehand for equal paths. In 15 nonmagnetic compounds at room temperature, two of them silicides and none an aluminide, the main method's differed from the measured ones by a median 59%, with one sign wrong, and 5 of 14 elements' signs were wrong too. For equal times the compounds' differed by 57%, with no sign wrong. With the phonons' own scattering they differed by 39%, with no sign wrong, in the 14 that gave a value. Most of the measurements are of films or were read off figures, and three doubtful ones were left out. Other studies of three of our worst misses, which we looked for only afterwards, differ from those used by up to tenfold and lie nearer to ours, so these figures may overstate our errors up to twofold."], "members": [{"member": "Ni2ZrAl (Fm-3m)", "note": "In HSE06 the program warned of a possible lower state, with a gap or unpaired spins, though true metals can get that warning too. None was searched for. Its lattice has imaginary harmonic phonons at 295 K in r²SCAN and PBEsol, of up to 1.8i meV. Whether the real crystal keeps this structure wasn't calculated. In r²SCAN its bands' parts of the mean Hall coefficient for equal paths nearly cancel, so unequal scattering could change even its sign.", "r²SCAN": 0.059, "PBEsol": 0.075, "LAK": 0.03, "HSE06": 0.017, "r²SCAN with spin–orbit coupling": 0.017}, {"member": "Ni2ZrGa (Fm-3m)", "note": "In HSE06 the program warned of a possible lower state, with a gap or unpaired spins, though true metals can get that warning too. None was searched for. Its lattice has imaginary harmonic phonons at 295 K in r²SCAN, PBEsol and RPBE, of up to 4.4i meV. Whether the real crystal keeps this structure wasn't calculated. The mean Hall coefficient's sign depends on the scattering: r²SCAN's for equal paths is the opposite of that for equal times, and so may be wrong. In r²SCAN its bands' parts of the mean Hall coefficient for equal paths nearly cancel, so unequal scattering could change even its sign.", "r²SCAN": -0.128, "PBEsol": -0.085, "LAK": -0.201, "HSE06": -0.058, "r²SCAN with spin–orbit coupling": -0.199}, {"member": "Ni2ZrIn (Fm-3m)", "note": "In HSE06 the program warned of a possible lower state, with a gap or unpaired spins, though true metals can get that warning too. None was searched for. The mean Hall coefficient's sign depends on the scattering: r²SCAN's for equal paths is the opposite of that for the phonons' own scattering in r²SCAN, PBEsol and RPBE, and so may be wrong. In r²SCAN its bands' parts of the mean Hall coefficient for equal paths nearly cancel, so unequal scattering could change even its sign.", "r²SCAN": 0.002, "PBEsol": 0.049, "LAK": -0.042, "HSE06": 0.218, "r²SCAN with spin–orbit coupling": -0.003}, {"member": "Ni2ZrSn (Fm-3m)", "note": "In HSE06 the program warned of a possible lower state, with a gap or unpaired spins, though true metals can get that warning too. None was searched for.", "r²SCAN": 3.27, "PBEsol": 3.19, "LAK": 3.44, "HSE06": 3.86, "r²SCAN with spin–orbit coupling": 3.29}], "agreement": {"margin": 0.05, "all methods": {"on_each_member's_sign": {"agree": 2, "disagree": 0, "too_close_to_tell": 2}, "on_each_pair's_order": {"agree": 5, "disagree": 1}}, "PBEsol against r²SCAN": {"on_each_member's_sign": {"agree": 3, "disagree": 0, "too_close_to_tell": 1}, "on_each_pair's_order": {"agree": 5, "disagree": 0, "too_close_to_tell": 1}, "mean_difference": 0.0065, "mean_absolute_difference_as_percent_of_the_mean_size": 5.4, "mean_absolute_difference_in_changes_between_members_as_percent_of_their_mean_size": 4.0}, "LAK against r²SCAN": {"on_each_member's_sign": {"agree": 2, "disagree": 0, "too_close_to_tell": 2}, "on_each_pair's_order": {"agree": 6, "disagree": 0}, "mean_difference": 0.006, "mean_absolute_difference_as_percent_of_the_mean_size": 9.1, "mean_absolute_difference_in_changes_between_members_as_percent_of_their_mean_size": 7.3}, "HSE06 against r²SCAN": {"on_each_member's_sign": {"agree": 2, "disagree": 0, "too_close_to_tell": 2}, "on_each_pair's_order": {"agree": 5, "disagree": 1}, "mean_difference": 0.208, "mean_absolute_difference_as_percent_of_the_mean_size": 26.5, "mean_absolute_difference_in_changes_between_members_as_percent_of_their_mean_size": 19.9}, "r²SCAN with spin–orbit coupling against r²SCAN": {"on_each_member's_sign": {"agree": 2, "disagree": 0, "too_close_to_tell": 2}, "on_each_pair's_order": {"agree": 5, "disagree": 0, "too_close_to_tell": 1}, "mean_difference": -0.0245, "mean_absolute_difference_as_percent_of_the_mean_size": 4.0, "mean_absolute_difference_in_changes_between_members_as_percent_of_their_mean_size": 3.0}}}, {"quantity": "the mean weak-field Hall coefficient at 295 K, for equal relaxation times, in 1e-10 m³/C", "methods_and_checks": ["Plane-wave PAW DFT, on perfect crystals at zero pressure, some of which may really be disordered, or stable only at another pressure or temperature. The main method is r²SCAN. Every method takes the main one's 0 K lattice. The transport is semiclassical, and the scattering isn't calculated: all states are assumed to have equal times. The mean is a third of the Hall tensor's trace, and is negative for electrons. Our Hall coefficients missed their lab check, which was fixed beforehand for equal paths. In 15 nonmagnetic compounds at room temperature, two of them silicides and none an aluminide, the main method's differed from the measured ones by a median 59%, with one sign wrong, and 5 of 14 elements' signs were wrong too. For equal times the compounds' differed by 57%, with no sign wrong. With the phonons' own scattering they differed by 39%, with no sign wrong, in the 14 that gave a value. Most of the measurements are of films or were read off figures, and three doubtful ones were left out. Other studies of three of our worst misses, which we looked for only afterwards, differ from those used by up to tenfold and lie nearer to ours, so these figures may overstate our errors up to twofold."], "members": [{"member": "Ni2ZrAl (Fm-3m)", "note": "In HSE06 the program warned of a possible lower state, with a gap or unpaired spins, though true metals can get that warning too. None was searched for. Its lattice has imaginary harmonic phonons at 295 K in r²SCAN and PBEsol, of up to 1.8i meV. Whether the real crystal keeps this structure wasn't calculated. In r²SCAN its bands' parts of the mean Hall coefficient for equal paths nearly cancel, so unequal scattering could change even its sign.", "r²SCAN": 0.255, "PBEsol": 0.303, "LAK": 0.278, "HSE06": 0.234, "r²SCAN with spin–orbit coupling": 0.201}, {"member": "Ni2ZrGa (Fm-3m)", "note": "In HSE06 the program warned of a possible lower state, with a gap or unpaired spins, though true metals can get that warning too. None was searched for. Its lattice has imaginary harmonic phonons at 295 K in r²SCAN, PBEsol and RPBE, of up to 4.4i meV. Whether the real crystal keeps this structure wasn't calculated. The mean Hall coefficient's sign depends on the scattering: r²SCAN's for equal paths is the opposite of that for equal times, and so may be wrong. In r²SCAN its bands' parts of the mean Hall coefficient for equal paths nearly cancel, so unequal scattering could change even its sign.", "r²SCAN": 0.315, "PBEsol": 0.301, "LAK": 0.427, "HSE06": 0.706, "r²SCAN with spin–orbit coupling": 0.243}, {"member": "Ni2ZrIn (Fm-3m)", "note": "In HSE06 the program warned of a possible lower state, with a gap or unpaired spins, though true metals can get that warning too. None was searched for. The mean Hall coefficient's sign depends on the scattering: r²SCAN's for equal paths is the opposite of that for the phonons' own scattering in r²SCAN, PBEsol and RPBE, and so may be wrong. In r²SCAN its bands' parts of the mean Hall coefficient for equal paths nearly cancel, so unequal scattering could change even its sign.", "r²SCAN": 0.102, "PBEsol": 0.082, "LAK": 0.166, "HSE06": 0.64, "r²SCAN with spin–orbit coupling": 0.099}, {"member": "Ni2ZrSn (Fm-3m)", "note": "In HSE06 the program warned of a possible lower state, with a gap or unpaired spins, though true metals can get that warning too. None was searched for.", "r²SCAN": 1.83, "PBEsol": 1.77, "LAK": 2.07, "HSE06": 2.42, "r²SCAN with spin–orbit coupling": 1.84}], "agreement": {"margin": 0.05, "all methods": {"on_each_member's_sign": {"agree": 4, "disagree": 0}, "on_each_pair's_order": {"agree": 4, "disagree": 1, "too_close_to_tell": 1}}, "PBEsol against r²SCAN": {"on_each_member's_sign": {"agree": 4, "disagree": 0}, "on_each_pair's_order": {"agree": 5, "disagree": 0, "too_close_to_tell": 1}, "mean_difference": -0.0115, "mean_absolute_difference_as_percent_of_the_mean_size": 5.7, "mean_absolute_difference_in_changes_between_members_as_percent_of_their_mean_size": 6.3}, "LAK against r²SCAN": {"on_each_member's_sign": {"agree": 4, "disagree": 0}, "on_each_pair's_order": {"agree": 6, "disagree": 0}, "mean_difference": 0.11, "mean_absolute_difference_as_percent_of_the_mean_size": 17.5, "mean_absolute_difference_in_changes_between_members_as_percent_of_their_mean_size": 13.3}, "HSE06 against r²SCAN": {"on_each_member's_sign": {"agree": 4, "disagree": 0}, "on_each_pair's_order": {"agree": 5, "disagree": 1}, "mean_difference": 0.374, "mean_absolute_difference_as_percent_of_the_mean_size": 61.6, "mean_absolute_difference_in_changes_between_members_as_percent_of_their_mean_size": 37.8}, "r²SCAN with spin–orbit coupling against r²SCAN": {"on_each_member's_sign": {"agree": 4, "disagree": 0}, "on_each_pair's_order": {"agree": 5, "disagree": 0, "too_close_to_tell": 1}, "mean_difference": -0.0297, "mean_absolute_difference_as_percent_of_the_mean_size": 5.6, "mean_absolute_difference_in_changes_between_members_as_percent_of_their_mean_size": 5.7}}}, {"quantity": "the mean weak-field Hall coefficient at 295 K, for the phonons' own scattering, in 1e-10 m³/C", "methods_and_checks": ["Plane-wave PAW DFT, on perfect crystals at zero pressure, some of which may really be disordered, or stable only at another pressure or temperature. The main method is r²SCAN. The linearised Boltzmann equation was solved at 295 K, at each functional's own 0 K lattice and without spin–orbit coupling, with harmonic phonons and their couplings from density-functional perturbation theory. It leaves out thermal expansion, anharmonicity, defects and all other scattering. The mean is a third of the Hall tensor's trace, and is negative for electrons. Our Hall coefficients missed their lab check, which was fixed beforehand for equal paths. In 15 nonmagnetic compounds at room temperature, two of them silicides and none an aluminide, the main method's differed from the measured ones by a median 59%, with one sign wrong, and 5 of 14 elements' signs were wrong too. For equal times the compounds' differed by 57%, with no sign wrong. With the phonons' own scattering they differed by 39%, with no sign wrong, in the 14 that gave a value. Most of the measurements are of films or were read off figures, and three doubtful ones were left out. Other studies of three of our worst misses, which we looked for only afterwards, differ from those used by up to tenfold and lie nearer to ours, so these figures may overstate our errors up to twofold."], "members": [{"member": "Ni2ZrAl (Fm-3m)", "note": "In HSE06 the program warned of a possible lower state, with a gap or unpaired spins, though true metals can get that warning too. None was searched for. Its lattice has imaginary harmonic phonons at 295 K in r²SCAN and PBEsol, of up to 1.8i meV. Whether the real crystal keeps this structure wasn't calculated. In RPBE the program puts the Hall tensor's numerical error at over 5%. There's no value in r²SCAN and PBEsol.", "RPBE": 0.037}, {"member": "Ni2ZrGa (Fm-3m)", "note": "In HSE06 the program warned of a possible lower state, with a gap or unpaired spins, though true metals can get that warning too. None was searched for. Its lattice has imaginary harmonic phonons at 295 K in r²SCAN, PBEsol and RPBE, of up to 4.4i meV. Whether the real crystal keeps this structure wasn't calculated. There's no value in r²SCAN, PBEsol and RPBE."}, {"member": "Ni2ZrIn (Fm-3m)", "note": "In HSE06 the program warned of a possible lower state, with a gap or unpaired spins, though true metals can get that warning too. None was searched for.", "r²SCAN": -0.649, "PBEsol": -0.551, "RPBE": -0.373}, {"member": "Ni2ZrSn (Fm-3m)", "note": "In HSE06 the program warned of a possible lower state, with a gap or unpaired spins, though true metals can get that warning too. None was searched for.", "r²SCAN": 3.26, "PBEsol": 3.4, "RPBE": 3.38}], "agreement": {"margin": 0.05, "all methods": {"on_each_member's_sign": {"agree": 2, "disagree": 0}, "on_each_pair's_order": {"agree": 1, "disagree": 0}}, "r²SCAN against RPBE": {"on_each_member's_sign": {"agree": 2, "disagree": 0}, "on_each_pair's_order": {"agree": 1, "disagree": 0}, "mean_difference": -0.198, "mean_absolute_difference_as_percent_of_the_mean_size": 10.6, "mean_absolute_difference_in_changes_between_members_as_percent_of_their_mean_size": 4.2}, "PBEsol against RPBE": {"on_each_member's_sign": {"agree": 2, "disagree": 0}, "on_each_pair's_order": {"agree": 1, "disagree": 0}, "mean_difference": -0.079, "mean_absolute_difference_as_percent_of_the_mean_size": 5.3, "mean_absolute_difference_in_changes_between_members_as_percent_of_their_mean_size": 5.3}}}, {"quantity": "the transverse magnetoresistance at 295 K, in 10 T and for a path of 10 nm, in %", "methods_and_checks": ["Plane-wave PAW DFT, on perfect crystals at zero pressure, some of which may really be disordered, or stable only at another pressure or temperature. The main method is r²SCAN. Every method takes the main one's 0 K lattice. The transport is semiclassical, and the scattering isn't calculated: all states are assumed to have equal paths. It's a mean over three axes at right angles, and has no lab check."], "members": [{"member": "Ni2ZrAl (Fm-3m)", "note": "In HSE06 the program warned of a possible lower state, with a gap or unpaired spins, though true metals can get that warning too. None was searched for. Its lattice has imaginary harmonic phonons at 295 K in r²SCAN and PBEsol, of up to 1.8i meV. Whether the real crystal keeps this structure wasn't calculated.", "r²SCAN": 1.3, "PBEsol": 1.4, "LAK": 1.3, "HSE06": 1.4, "r²SCAN with spin–orbit coupling": 1.2}, {"member": "Ni2ZrGa (Fm-3m)", "note": "In HSE06 the program warned of a possible lower state, with a gap or unpaired spins, though true metals can get that warning too. None was searched for. Its lattice has imaginary harmonic phonons at 295 K in r²SCAN, PBEsol and RPBE, of up to 4.4i meV. Whether the real crystal keeps this structure wasn't calculated.", "r²SCAN": 1.4, "PBEsol": 1.5, "LAK": 1.4, "HSE06": 1.6, "r²SCAN with spin–orbit coupling": 1.3}, {"member": "Ni2ZrIn (Fm-3m)", "note": "In HSE06 the program warned of a possible lower state, with a gap or unpaired spins, though true metals can get that warning too. None was searched for.", "r²SCAN": 1.5, "PBEsol": 1.6, "LAK": 1.5, "HSE06": 1.7, "r²SCAN with spin–orbit coupling": 1.5}, {"member": "Ni2ZrSn (Fm-3m)", "note": "In HSE06 the program warned of a possible lower state, with a gap or unpaired spins, though true metals can get that warning too. None was searched for.", "r²SCAN": 0.61, "PBEsol": 0.62, "LAK": 0.62, "HSE06": 0.7, "r²SCAN with spin–orbit coupling": 0.58}], "agreement": {"margin": 0.01, "all methods": {"on_each_member's_sign": {"agree": 4, "disagree": 0}, "on_each_pair's_order": {"agree": 6, "disagree": 0}}, "PBEsol against r²SCAN": {"on_each_member's_sign": {"agree": 4, "disagree": 0}, "on_each_pair's_order": {"agree": 6, "disagree": 0}, "mean_difference": 0.0775, "mean_absolute_difference_as_percent_of_the_mean_size": 6.4, "mean_absolute_difference_in_changes_between_members_as_percent_of_their_mean_size": 9.7}, "LAK against r²SCAN": {"on_each_member's_sign": {"agree": 4, "disagree": 0}, "on_each_pair's_order": {"agree": 6, "disagree": 0}, "mean_difference": 0.0025, "mean_absolute_difference_as_percent_of_the_mean_size": 0.2, "mean_absolute_difference_in_changes_between_members_as_percent_of_their_mean_size": 1.1}, "HSE06 against r²SCAN": {"on_each_member's_sign": {"agree": 4, "disagree": 0}, "on_each_pair's_order": {"agree": 6, "disagree": 0}, "mean_difference": 0.147, "mean_absolute_difference_as_percent_of_the_mean_size": 12.3, "mean_absolute_difference_in_changes_between_members_as_percent_of_their_mean_size": 15.5}, "r²SCAN with spin–orbit coupling against r²SCAN": {"on_each_member's_sign": {"agree": 4, "disagree": 0}, "on_each_pair's_order": {"agree": 6, "disagree": 0}, "mean_difference": -0.0575, "mean_absolute_difference_as_percent_of_the_mean_size": 4.8, "mean_absolute_difference_in_changes_between_members_as_percent_of_their_mean_size": 13.4}}}]}